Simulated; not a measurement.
{"formula": "LiTlSnSe2", "space_group": "C2/m", "property": "relaxed structure and formation energy", "method": {"name": "r²SCAN+rVV10", "program": "our DFT code"}, "notes": ["The values with spin–orbit coupling rest on a further run, with no atom moved. All the others leave it out. In our tests on six compounds, our DFT code and VASP differed by 0.01 eV per atom on average in the coupling's effect on the formation energy.", "The hull is built from a list of measured and predicted phases of these elements, in the same method. Most of those were relaxed by a learned potential and then loosely by DFT, which in a few left the potential's cell as it was.", "Without spin–orbit coupling, which lowers free atoms of Tl, Pb, Bi and Po, the cohesive energy is too high.", "A label such as Se1 counts that element's sites, in the structure's order.", "The formation energy is relative to bcc Li, hcp Tl, grey Sn and trigonal Se.", "Our list of phases has no other structure of this formula, so none was compared.", "Without spin–orbit coupling, a narrow gap in r²SCAN+rVV10 of a compound of Sb, Te, Hg or Tl can be too wide as well as too narrow."], "caution": "Some of these results are doubtful; see the notes after them.", "structure": {"cell": {"a": 16.46, "b": 4.142, "c": 10.002, "beta": 127.75}, "sites": [["Li", "4i", 0.0687, 0, 0.1825], ["Tl", "4i", 0.1972, 0, 0.6523], ["Sn", "4i", 0.4158, 0, 0.2146], ["Se", "4i", 0.1337, 0, 0.0025], ["Se", "4i", 0.3826, 0, 0.6411]], "relaxed_in": "r²SCAN+rVV10", "before_relaxation": {"source": "a calculated one from the Alexandria database", "space_group": "C2/m", "cell": {"a": 16.45, "b": 4.208, "c": 10.239, "beta": 126.75}, "sites": [["Li", "4i", 0.0658, 0, 0.1818], ["Tl", "4i", 0.1959, 0, 0.6418], ["Sn", "4i", 0.4062, 0, 0.1998], ["Se", "4i", 0.1354, 0, 0.0083], ["Se", "4i", 0.3879, 0, 0.645]]}}, "values": {"formation_energy_eV_per_atom": -0.719, "energy_above_hull_meV_per_atom": 29, "cohesive_energy_eV_per_atom": 3.29, "band_gap_eV": 0.69, "gap_is_direct": false, "least_direct_gap_eV": 1.2, "density_g_per_cm3": 6.01, "volume_Å3_per_atom": 26.96, "magnetic_order": "none", "formation_energy_with_spin_orbit_eV_per_atom": -0.69, "band_gap_with_spin_orbit_eV": 0.64, "least_direct_gap_with_spin_orbit_eV": 1.14, "dimensions_of_bonding": 3, "is_polar": false, "nearest_neighbours_Å": {"Li–Se": 2.51, "Sn–Se": 2.69, "Tl–Se": 3.12}, "neighbours": {"Li": "4 Se (2 at 2.51, 1 at 2.60 and 1 at 2.64 Å) [LiSe₄ tetrahedron, angles 102 to 113°]", "Tl": "5 Se (1 at 3.12, 2 at 3.15 and 2 at 3.49 Å) and 2 Sn at 3.54 Å", "Sn": "3 Se (1 at 2.69 and 2 at 2.74 Å), 2 Li at 3.42 Å and 2 Tl at 3.54 Å", "Se1": "2 Li at 2.60 and 2.64 Å, 2 Sn at 2.74 Å and 2 Tl at 3.49 Å", "Se2": "2 Li at 2.51 Å, 1 Sn at 2.69 Å and 3 Tl (1 at 3.12 and 2 at 3.15 Å)"}, "shortest_distances_of_other_pairs_Å": {"Li–Li": 2.89, "Li–Tl": 3.75}, "lowest_mixture_of_other_formulas": [{"formula": "Tl4SnSe3", "space_group": "P2_1", "share_of_atoms": 0.4, "formation_energy_eV_per_atom": -0.445, "structure_is_from": "the Materials Project"}, {"formula": "Li2Se", "space_group": "Fm-3m", "share_of_atoms": 0.3, "formation_energy_eV_per_atom": -1.42, "structure_is_from": "the Materials Project"}, {"formula": "SnSe", "space_group": "Pnma", "share_of_atoms": 0.3, "formation_energy_eV_per_atom": -0.478, "structure_is_from": "the Materials Project"}], "energy_above_that_mixture_meV_per_atom": 29}, "notes_on_the_results": {"notes": ["DFT reaches this structure both by itself and after a learned potential has taken the relaxation's first steps. No distortion of lower symmetry was looked for, except any that an order of spins or orbitals brings, so the crystal may be unstable against one.", "With a gap as narrow as this crystal's, r²SCAN+rVV10 can put the wrong valley lowest, as it does in Ge.", "Through its 4 Se, Li shares edges with 1 Li, 3 Tl and 2 Sn, and corners with 2 Li (Li–Se–Li 111°), 4 Tl and 2 Sn. Through its 5 Se, Tl shares edges with 3 Li, 4 Tl and 1 Sn, and corners with 4 Li and 5 Sn. Through its 3 Se, Sn shares edges with 2 Li and 1 Tl, and corners with 2 Li, 5 Tl and 2 Sn (Sn–Se–Sn 98°).", "No moments survive from a start with parallel spins.", "The band gap is indirect, from a point near k = (0.12, 0, 0.25) to a point near k = (0.69, 0, −0.46). The least direct gap lies at a point near k = (0.26, 0, −0.33). Here k is in the reciprocal axes of the conventional cell."], "on_the_method": {"known_error": "On compounds with a large volume per atom in our tests, it missed measured formation enthalpies by 0.06 eV per atom and volumes by 1.7% on average. Its competing phases and elements may have used any of our builds. Put on one zero, their energies agreed within 0.13 meV per atom in nine of ten, but about one magnetic run in fifty ended in another state."}}, "run_times": {"relaxation_and_ground_state": ["The learned potential PET-MAD, first guess at the structure, which DFT may not use (10 atoms): 10 s on 4 vCPUs (AMD EPYC).", "Our DFT code, r²SCAN+rVV10 single point, 3 runs (10 atoms): from 6 s (48 k-points) to 9 s (40 k-points, spin-polarised) on 4 vCPUs (AMD EPYC), summing to 23 s.", "Our DFT code, r²SCAN+rVV10 relaxation, 4 runs (10 atoms): from 9 s (40 k-points, 7 steps) to 16 s (40 k-points, 10 steps) on 16 vCPUs (Intel Xeon), summing to 48 s.", "Our DFT code, r²SCAN+rVV10 relaxation (10 atoms, 24 k-points, 7 steps): 12 s on 4 vCPUs (AMD EPYC).", "Our DFT code, r²SCAN+rVV10 single point with band energies, 3 runs (10 atoms, 81 k-points): from 9 s (bands at 30 k-points) to 13 s (bands at 149 k-points) on 16 vCPUs (Intel Xeon), summing to 32 s.", "Our DFT code, r²SCAN+rVV10+SOC single point with band energies (10 atoms, 48 k-points, bands at 13 k-points): 17 s on 16 vCPUs (Intel Xeon).", "Together these used 29 vCPU-minutes."]}}